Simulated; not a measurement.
{"formula": "Ag4AuZn", "space_group": "Amm2", "property": "plasma frequency and Fermi velocity", "method": {"name": "r²SCAN", "program": "The DFT code and BoltzTraP2 26.3.1", "known_error": "In our tests on 28 metals, its plasma frequencies missed the measured ones by 13% in the median and were mostly too high, most of all in the magnets Fe and FeSn, at 1.7 and 2.6 times the measured."}, "notes": ["BoltzTraP2 interpolated the bands from 924 irreducible k-points. The sums over the Fermi surface are at 300 K, without spin–orbit coupling. The plasma frequency is Drude's, unscreened. All electrons are taken to have one mean free path λ, which isn't calculated. Correlations that make electrons heavier are left out."], "values": {"plasma_frequency_eV": 7.67, "rms_fermi_velocity_1e5_m_per_s": 11.7, "resistivity_times_mean_free_path_1e-16_ohm_m2": 10.4, "lowest_plasma_frequency_eV": 7.14, "highest_plasma_frequency_eV": 8.17, "resistivity_times_mean_free_path_along_best_axis_1e-16_ohm_m2": 9.73, "resistivity_times_mean_free_path_along_worst_axis_1e-16_ohm_m2": 11.9}, "structure": {"cell": {"a": 4.68, "b": 2.888, "c": 14.938}, "sites": [["Ag", "2a", 0, 0, 0], ["Ag", "2a", 0, 0, 0.3374], ["Ag", "2b", 0.5, 0, 0.1093], ["Ag", "2b", 0.5, 0, 0.7848], ["Au", "2a", 0, 0, 0.6696], ["Zn", "2b", 0.5, 0, 0.4463]], "relaxed_in": "r²SCAN", "starting_structure": "a calculated one from the Alexandria database"}, "ground_state": {"method": "r²SCAN", "program": "dft", "energy_above_hull_meV_per_atom": 53, "magnetic_order": "none"}, "notes_on_the_results": {"notes": ["The plasma frequency is 8.17 eV along a, 7.68 along b and 7.14 along c, with a root mean square of 7.67. On their own k-mesh, these sums have 0.27 states per eV and atom at the Fermi level.", "The resistivity times λ is 9.73 × 10⁻¹⁶ Ω m² along b, 9.84 along a and 11.9 along c, with a harmonic mean of 10.4."]}, "run_times": {"this_property": ["r²SCAN single point with band energies (6 atoms, 450 k-points, bands at 156 k-points): 26 s on 4 vCPUs (Intel Xeon).", "r²SCAN single point with band energies, 4 runs (6 atoms, 450 k-points): from 14 s (bands at 924 k-points) to 34 s (bands at 320 k-points) on 16 vCPUs, summing to 80 s.", "BoltzTraP2, band interpolation and Boltzmann transport, 3 runs (6 atoms, 5 bands): from 12 s (351 irreducible k-points) to 15 s (924 irreducible k-points) on 4 vCPUs (AMD EPYC), summing to 40 s.", "Together these used 26 vCPU-minutes."]}}